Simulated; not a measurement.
{"formula": "Ba5PdAg2", "space_group": "C2/c", "property": "Bader charges", "method": {"name": "r²SCAN, with Bader's analysis of the density", "program": "our DFT code", "known_error": "In our tests on over 100 crystals, our DFT code's and VASP's mean charges of an element differed by 0.01 e in the median, and by about 0.3 e at most, in perchlorates, where our DFT code's match a calculation with all the electrons."}, "notes": ["Sites are numbered by element in the order of the structure's list, and are given only where an element's atoms differ by 0.05 e or more.", "A Bader charge is not an oxidation state: in a salt it's usually smaller, and in an alloy it also counts how the atoms share the space.", "Our own script averages the atoms' charges, and gives any maximum of the density on a bond between two like atoms of a non-metal or metalloid to those atoms.", "Electrons between the atoms, as in an electride, count as an atom's unless the density has a maximum there."], "structure": {"cell": {"a": 19.728, "b": 7.937, "c": 8.803, "beta": 97.55}, "sites": [["Ba", "4e", 0, 0.0742, 0.25], ["Ba", "8f", 0.0979, 0.39, 0.9209], ["Ba", "8f", 0.2134, 0.0728, 0.305], ["Pd", "4c", 0.25, 0.25, 0], ["Ag", "8f", 0.1008, 0.2047, 0.571]], "relaxed_in": "r²SCAN", "starting_structure": "a calculated one from the Alexandria database"}, "values": {"mean_charges_e": {"Ba": 0.96, "Pd": -1.63, "Ag": -1.58}, "charges_of_unlike_sites_e": {"Ba1": 0.84, "Ba2": 0.93, "Ba3": 1.04}, "mean_basin_volumes_Å3": {"Ba": 38.9, "Pd": 41.8, "Ag": 52.7}}, "ground_state": {"method": "r²SCAN", "program": "our DFT code", "energy_above_hull_meV_per_atom": 30, "magnetic_order": "none"}, "run_times": {"this_property": ["Our DFT code, r²SCAN single point with Bader charges (16 atoms, 162 k-points): 41 s on 16 vCPUs (AMD EPYC)."]}}